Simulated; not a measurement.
{"formula": "Al5As2PSe3", "space_group": "Pmm2", "property": "Raman spectrum", "method": {"name": "harmonic modes at Γ, from force constants, Born charges and Raman tensors by perturbation theory in r²SCAN, with Placzek's formula for a powder's areas at 532 nm and 300 K, off resonance", "program": "The DFT code, with our own scripts for the modes, their symmetries and their areas", "known_error": "In our tests on 40 insulators, half of 110 measured Raman lines were met within 1.4%, and nine in ten within 7%; the line of largest area was the one that is measured strongest in 8 of 10 crystals (whose spectra we took from memory), and no efficiency was set against a measured one."}, "notes": ["Strongest means of largest area. Widths aren't calculated, and a narrow line may stand taller.", "Only a few kinds of bond are examined in naming a mode's motion, so it may also stretch others.", "Stability away from Γ wasn't calculated.", "The remaining notes are on the crystal's structure and ground state.", "The gap in r²SCAN is typically 20 to 30% too narrow, by our tests."], "caution": "Some of these results are doubtful; see the notes after them.", "structure": {"cell": {"a": 3.923, "b": 11.793, "c": 5.609}, "sites": [["Al", "1a", 0, 0, 0], ["Al", "2g", 0, 0.3412, 0.0043], ["Al", "2h", 0.5, 0.1637, 0.5115], ["As", "2g", 0, 0.1695, 0.2539], ["P", "1c", 0.5, 0, 0.7572], ["Se", "1b", 0, 0.5, 0.2478], ["Se", "2h", 0.5, 0.3379, 0.7401]], "relaxed_in": "r²SCAN", "starting_structure": "a calculated one, made by putting other elements into a structure from the Materials Project or the Crystallography Open Database and relaxing it with the learned potential PET-OMat"}, "values": {"lines_allowed_by_symmetry": 30, "strongest_line_cm-1": 105, "strongest_line_percent_of_area": 40, "strongest_line_efficiency_1e-9_per_cm_per_sr": 830, "total_efficiency_1e-9_per_cm_per_sr": 2100, "lines": [{"frequency_cm-1": 54, "symmetry": "B1", "area_percent_of_strongest": 6, "kinetic_energy_and_motion": "Se 85%"}, {"frequency_cm-1": 56, "symmetry": "A2", "area_percent_of_strongest": 4, "kinetic_energy_and_motion": "Se 49%, As 27%, Al 25%"}, {"frequency_cm-1": 73, "symmetry": "B2", "area_percent_of_strongest": 35, "kinetic_energy_and_motion": "Se 64%, Al 19%, As 16%"}, {"frequency_cm-1": 92, "symmetry": "B1", "area_percent_of_strongest": "<1", "kinetic_energy_and_motion": "Se 45%, Al 29%, As 19%"}, {"frequency_cm-1": 105, "symmetry": "A1", "area_percent_of_strongest": 100, "kinetic_energy_and_motion": "Se 70%, Al 15%"}, {"frequency_cm-1": 106, "symmetry": "A2", "area_percent_of_strongest": 1, "kinetic_energy_and_motion": "As 48%, Al 26%, Se 26%"}, {"frequency_cm-1": 110, "symmetry": "B2", "area_percent_of_strongest": 8, "kinetic_energy_and_motion": "Se 47%, As 27%, Al 24%"}, {"frequency_cm-1": 110, "symmetry": "A1", "area_percent_of_strongest": 21, "kinetic_energy_and_motion": "Se 59%, As 19%, Al 17%"}, {"frequency_cm-1": 130, "symmetry": "B1", "area_percent_of_strongest": "<1", "kinetic_energy_and_motion": "Al 44%, P 36%, As 20%"}, {"frequency_cm-1": 147, "symmetry": "B2", "area_percent_of_strongest": 2, "kinetic_energy_and_motion": "As 53%, Se 25%, Al 22%"}, {"frequency_cm-1": 155, "symmetry": "A1", "area_percent_of_strongest": 3, "kinetic_energy_and_motion": "As 38%, Se 35%, Al 24%"}, {"frequency_cm-1": 165, "symmetry": "B2", "area_percent_of_strongest": "<1", "kinetic_energy_and_motion": "Se 49%, Al 22%"}, {"frequency_cm-1": 179, "symmetry": "A1", "area_percent_of_strongest": 22, "kinetic_energy_and_motion": "Se 54%, As 36%"}, {"frequency_cm-1": 236, "symmetry": "B2", "area_percent_of_strongest": "<1", "kinetic_energy_and_motion": "Se 35%, P 28%, As 19%"}, {"frequency_cm-1": 254, "symmetry": "A1", "area_percent_of_strongest": 1, "kinetic_energy_and_motion": "As 41%, P 29%, Al 19%"}, {"frequency_cm-1": 281, "symmetry": "B1", "area_percent_of_strongest": 2, "kinetic_energy_and_motion": "Al 73%, Se 27%; stretches Al–Se"}, {"frequency_cm-1": 284, "symmetry": "A2", "area_percent_of_strongest": "<1", "kinetic_energy_and_motion": "Al 74%, Se 25%; stretches Al–Se"}, {"frequency_cm-1": 331, "symmetry": "B2", "area_percent_of_strongest": "<1", "kinetic_energy_and_motion": "Al 72%, As 18%"}, {"frequency_cm-1": 339, "symmetry": "A1", "area_percent_of_strongest": 3, "kinetic_energy_and_motion": "Al 73%, As 16%; stretches Al–Se"}, {"frequency_cm-1": 342, "symmetry": "B2", "area_percent_of_strongest": "<1", "kinetic_energy_and_motion": "Al 86%"}, {"frequency_cm-1": 354, "symmetry": "B1", "area_percent_of_strongest": 2, "kinetic_energy_and_motion": "Al 73%, As 25%"}, {"frequency_cm-1": 354, "symmetry": "B2", "area_percent_of_strongest": 2, "kinetic_energy_and_motion": "Al 80%"}, {"frequency_cm-1": 355, "symmetry": "A2", "area_percent_of_strongest": "<1", "kinetic_energy_and_motion": "Al 75%, As 24%"}, {"frequency_cm-1": 380, "symmetry": "A1", "area_percent_of_strongest": 4, "kinetic_energy_and_motion": "Al 88%"}, {"frequency_cm-1": 386, "symmetry": "A1", "area_percent_of_strongest": 2, "kinetic_energy_and_motion": "Al 94%"}, {"frequency_cm-1": 405, "symmetry": "B2", "area_percent_of_strongest": 1, "kinetic_energy_and_motion": "Al 76%, Se 16%; stretches Al–Se"}, {"frequency_cm-1": 412, "symmetry": "B1", "area_percent_of_strongest": 2, "kinetic_energy_and_motion": "Al 51%, P 48%; stretches Al–P"}, {"frequency_cm-1": 414, "symmetry": "A1", "area_percent_of_strongest": 3, "kinetic_energy_and_motion": "P 49%, Al 49%; stretches Al–P"}, {"frequency_cm-1": 430, "symmetry": "A1", "area_percent_of_strongest": 19, "kinetic_energy_and_motion": "Al 88%; stretches Al–Se"}, {"frequency_cm-1": 445, "symmetry": "B2", "area_percent_of_strongest": 3, "kinetic_energy_and_motion": "Al 57%, P 39%; stretches Al–P"}], "optical_modes_by_where_symmetry_allows_them": {"Raman": "4A2", "Raman and infrared": "10A1 + 6B1 + 10B2"}, "mean_electronic_permittivity": 6.54}, "ground_state": {"method": "r²SCAN", "program": "dft", "energy_above_hull_meV_per_atom": 6, "magnetic_order": "none"}, "notes_on_the_results": {"notes": ["In the vibration at 105 cm⁻¹, with the largest move of an atom taken as 0.1 Å, the first-order changes of length include +0.01 to +0.03 Å for Al–Se (2.32 to 2.46 Å long, and changing most at 2.42), +0.01 to +0.02 Å for Al–P (2.37 to 2.39 Å long) and −0.01 to +0.02 Å for Al–As (2.44 to 2.46 Å long, and changing most at 2.45).", "For the three strongest lines, the sites with at least 15% of the kinetic energy are: Se1 (36%) and Se2 (35%) in the A1 line at 105 cm⁻¹; Se2 (52%) and As (16%) in the B2 line at 73 cm⁻¹; As (36%), Se2 (35%) and Se1 (19%) in the A1 line at 179 cm⁻¹. An element's sites are numbered in the structure's order.", "With a least direct gap of only 1.54 eV in r²SCAN, the Raman strengths are rough, and in our test a gap of 1.2 eV gave ZnO the wrong strongest line. They grow fast as a gap narrows, so any error in the gap shows in them, and a laser of 2.33 eV that is near the real gap, or above it, gives other strengths, by resonance.", "Polar modes are given at their transverse frequencies, with only the Raman area that is scattered within about 15 cm⁻¹ of those. Their longitudinal and oblique waves scatter at other frequencies, up to 457 cm⁻¹, and are left out of the lines, the total and the shares."]}, "run_times": {"this_property": ["r²SCAN DFPT Γ-point phonons, permittivity and Born charges with their ground state (11 atoms, 64 k-points, further k-points of its own for the field's response): 60 s on 16 vCPUs (AMD EPYC).", "r²SCAN DFPT Raman tensors and χ⁽²⁾ with their ground state (11 atoms, 48 k-points, 352-point k-mesh for the density and further k-points of its own for the field's response): 3.1 min on 16 vCPUs (AMD EPYC).", "Together these used 66 vCPU-minutes."]}}